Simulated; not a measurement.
{"formula": "Pb2In3PaSe6", "space_group": "C2/m", "property": "electric field gradients and quadrupole couplings", "method": {"name": "r²SCAN+rVV10", "program": "dft", "known_error": "In our tests on 74 crystals, 83 quadrupole couplings of various elements lay typically 10% from the measured ones, and within 25% four times in five, though small ones can be far off."}, "notes": ["The gradients are for atoms at rest. Vzz is the tensor's principal value of largest size. A coupling is the size of eQVzz/h, for the isotope's tabulated quadrupole moment Q (Stone, IAEA, INDC(NDS)-0833, 2021). A site's number counts its element's sites in the structure's order. The gradients are calculated with harder PAW data than usual, which can change the gradients at elements other than Pa by about a tenth.", "Spin–orbit coupling is left out, which can move the gradients at and beside Pb, In and Pa. In our tests it moved some heavy elements' by next to nothing, and Bi's in Bi₂Se₃ by over half.", "The remaining notes are on the crystal's structure and ground state.", "Few compounds of Pa have been made, so a missing competing phase is likelier than usual.", "With spin–orbit coupling a gap in r²SCAN+rVV10 is usually too narrow, so it needn't be nearer the real one than the gap without."], "caution": "The crystal's structure or ground state is in some doubt; see the notes after the results.", "structure": {"cell": {"a": 7.471, "b": 12.769, "c": 7.799, "beta": 107.89}, "sites": [["Pb", "4g", 0, 0.1667, 0], ["In", "2c", 0, 0, 0.5], ["In", "4h", 0, 0.3315, 0.5], ["Pa", "2b", 0, 0.5, 0], ["Se", "4i", 0.275, 0, 0.2315], ["Se", "8j", 0.2238, 0.3477, 0.2181]], "relaxed_in": "r²SCAN+rVV10", "starting_structure": "a calculated one from the Alexandria database"}, "values": {"sites": {"Pb": {"Vzz_1e21_V_per_m2": -2.28, "asymmetry": 0.57}, "In1": {"Vzz_1e21_V_per_m2": 4.79, "asymmetry": 0.47, "isotope": "115In", "quadrupole_coupling_size_MHz": 89.4, "highest_NQR_line_MHz": 14.6}, "In2": {"Vzz_1e21_V_per_m2": -2.13, "asymmetry": 0.23, "isotope": "115In", "quadrupole_coupling_size_MHz": 39.7, "highest_NQR_line_MHz": 6.59}, "Pa": {"Vzz_1e21_V_per_m2": 6.21, "asymmetry": 0.56, "Vzz_axis": "at 77° to its shortest bond (to Se)"}, "Se1": {"Vzz_1e21_V_per_m2": -7.93, "asymmetry": 0.3}, "Se2": {"Vzz_1e21_V_per_m2": -9.43, "asymmetry": 0.1}}}, "ground_state": {"method": "r²SCAN+rVV10", "program": "dft", "energy_above_hull_meV_per_atom": 41, "magnetic_order": "none"}, "notes_on_the_results": {"notes": ["The remaining notes are on the crystal's structure and ground state.", "Spin–orbit coupling narrows the gap in r²SCAN+rVV10 little, if at all. In our tests on such compounds of Pb, Bi or Po, that gap was typically 20 to 30% narrower than HSE06's, which may itself be too wide."]}, "run_times": {"this_property": ["r²SCAN+rVV10 single point with electric field gradients (12 atoms, 5×5×5 k-mesh, 800 eV cutoff): 78 s on 16 vCPUs (Intel Xeon)."]}}